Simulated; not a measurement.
{"formula": "Ti3VC2Sb2", "space_group": "P3m1", "property": "optical response and colour of a metal", "method": {"name": "r²SCAN", "program": "dft", "known_error": "In our tests on 21 metals, its reflectance near 633 nm missed the measured one by 4 percentage points in the median, but by 19 to 28 in copper, TiN and AuAl₂, and in an earlier test by 38 in VN."}, "notes": ["The spectrum is that of independent particles, without local fields or spin–orbit coupling. The free electrons' damping isn't calculated, but taken as 0.1 eV. The transitions between bands are smeared by 0.1 eV, and their lifetimes, which would smooth peaks and dips, are left out.", "A reflectance is a flat surface's at normal incidence, and the colour is that of its mirror reflection in daylight. They and ε are means over polarisations. The film is free-standing and has that mean ε, and the sunlight is AM1.5G. The sphere is far smaller than the wavelength, and a value for a range is a mean over photon energy. The dip is the lowest clear local minimum from 390 to 750 nm, and its place is only rough.", "The lowest plasmon is taken as the first energy at which ε₁ rises through zero with an ε₂ under 2, or under 5 if that zero is sharp. The strongest peak of energy loss can lie far higher. Over 8 eV ε₁ often grazes zero, so the plasmon can be many eV wide, and another zero could have counted. Its energy hasn't been tested against measurement."], "values": {"unscreened_plasma_energy_of_free_electrons_eV": 4.23, "least_unscreened_plasma_energy_over_polarisations_eV": 2.77, "polarisation_of_plasmon_and_onset": "across c", "lowest_plasmon_eV": 17.1, "interband_onset_eV": null, "reflectance_percent": {"450 nm": 38, "550 nm": 50, "633 nm": 57, "650 nm": 58}, "permittivity_at_633_nm": {"ε1": -3.9, "ε2": 18}, "dip_in_reflectance": {"wavelength_nm": 440, "reflectance_percent": 38}, "interband_ε2": {"0.5 eV": 58, "0.75 eV": 41, "1 eV": 41, "1.25 eV": 35, "1.5 eV": 24, "2 eV": 17, "3 eV": 12, "5 eV": 14}, "plasmonic_quality_−ε1/ε2_at_633_nm": 0.22, "colour_CIELAB": {"L*": 76, "a*": 2, "b*": 12, "C*": 13}, "sunlight_absorbed_by_an_opaque_piece_percent": 43, "daylight_through_a_10_nm_film_percent": 30, "width_of_hyperbolic_range_eV": 0.0, "absorption_of_a_small_sphere_in_water_um2_per_um3": {"400 to 700 nm": 16, "700 to 1350 nm": 5.0}, "mean_interband_ε2_from_800_to_2500_nm": 39}, "structure": {"cell": {"a": 3.234, "c": 12.841}, "sites": [["Ti", "1a", 0, 0, 0], ["Ti", "1a", 0, 0, 0.3449], ["Ti", "1b", "1/3", "2/3", 0.514], ["V", "1b", "1/3", "2/3", 0.8436], ["C", "1c", "2/3", "1/3", 0.4291], ["C", "1c", "2/3", "1/3", 0.9181], ["Sb", "1a", 0, 0, 0.6851], ["Sb", "1b", "1/3", "2/3", 0.1733]], "relaxed_in": "r²SCAN", "starting_structure": "a calculated one, made by putting other elements into a structure from the Materials Project or the Crystallography Open Database and relaxing it with the learned potential PET-OMat"}, "ground_state": {"method": "r²SCAN", "program": "dft", "energy_above_hull_meV_per_atom": 32, "magnetic_order": "none"}, "notes_on_the_results": {"notes": ["The free electrons' plasma energy is 4.23 eV (4.8 across c and 2.8 along c). The plasmon is given for light polarised across c, where the crystal conducts best. That polarisation's ε₁ first rises through zero at 2.36 eV, but with an ε₂ of 13 that is too damped to count as a plasmon. The lowest zero that is sharp, or has little loss, is the plasmon at 17.10 eV.", "Up to 8 eV, the mean ε₂ of the transitions between bands has a local peak of 16 at 3.4 eV. For light polarised across c, the ε₂ of the transitions between bands is already over 1 at 0.3 eV, the lowest energy that is looked at, so no onset is given. A clear window, in which it stays under 1 just above the plasmon, is looked for only where the plasmon lies under 5 eV.", "At 633 nm, depending on the polarisation, it reflects 56% across c and 59% along c, a contrast of 3 points.", "Between 0.5 and 5 eV, a small sphere of it in water absorbs with its most prominent peak at 2.56 eV, where its cross-section for each volume is 21 μm² per μm³ and ε is −0.94 + 9.0i for the polarisation that absorbs most. By 5 eV that cross-section has risen further, to 37. The sphere's plasmon needs ε₁ near −3.5 and a small ε₂.", "From 3.96 eV to 5.19 eV, ε₁ is negative for one polarisation and positive for another, and that is the widest of several such stretches. But to count as hyperbolic it has to be larger in size than ε₂ in both, and no such range is 0.05 eV wide. Within that stretch it comes nearest at 5.02 eV, where ε is −2.2 + 13i across c and 2.6 + 15i along c."]}, "run_times": {"this_property": ["r²SCAN single point with independent-particle optics (8 atoms, 676 k-points, 102 bands, k·p interpolation between the k-points): 90 s on 4 vCPUs (AMD EPYC)."]}}